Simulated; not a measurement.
{"formula": "KMnTe2", "space_group": "I-4m2", "property": "Bader charges", "method": {"name": "r²SCAN+rVV10, with Bader's analysis of the density", "program": "our DFT code", "known_error": "In our tests on over 100 crystals, our DFT code's and VASP's mean charges of an element differed by 0.01 e in the median, and by about 0.3 e at most, in perchlorates, where our DFT code's match a calculation with all the electrons."}, "notes": ["A Bader charge is not an oxidation state: in a salt it's usually smaller, and in an alloy it also counts how the atoms share the space.", "Our own script averages the atoms' charges, and gives any maximum of the density on a bond between two like atoms of a non-metal or metalloid to those atoms.", "Electrons between the atoms, as in an electride, count as an atom's unless the density has a maximum there.", "The values leave out spin–orbit coupling.", "The remaining notes are on the crystal's structure and ground state.", "r²SCAN+rVV10 can give a metal moments that are too large, or that the real one lacks, and can choose the wrong order."], "caution": "The crystal's structure or ground state is in some doubt; see the notes after the results.", "structure": {"cell": {"a": 4.232, "c": 14.614}, "sites": [["K", "2a", 0, 0, 0], ["Mn", "2c", 0, 0.5, 0.25], ["Te", "4e", 0, 0, 0.359]], "relaxed_in": "r²SCAN+rVV10", "starting_structure": "a calculated one from the Materials Project"}, "values": {"mean_charges_e": {"K": 0.8, "Mn": 0.92, "Te": -0.86}, "mean_basin_volumes_Å3": {"K": 22.0, "Mn": 16.1, "Te": 46.4}}, "ground_state": {"method": "r²SCAN+rVV10", "program": "our DFT code", "energy_above_hull_meV_per_atom": 125, "magnetic_order": "ferromagnetic"}, "notes_on_the_results": {"notes": ["The remaining notes are on the crystal's structure and ground state.", "The Mn ions lie on a symmetry axis and, by a rough count from the net moment, may have their d level partly filled, and no run started from a Jahn–Teller distortion that alternates from ion to ion. So r²SCAN+rVV10 could have missed a gap that needs such a distortion, or an order of the orbitals or charges."]}, "run_times": {"this_property": ["Our DFT code, r²SCAN+rVV10 single point with Bader charges (4 atoms, 2,048 k-points, spin-polarised): 38 s on 16 vCPUs (AMD EPYC)."]}}